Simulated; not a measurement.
{"step": "SiH2Br* → SiH2* + Br*", "face": "Mo(110)", "about": "Part of a network of reactions for the thermal atomic layer deposition of Mo on itself. The slab was cut from the crystal at rev-vdW-DF2's lattice (a = 3.149 Å), and is 6.7 Å thick, with its lowest 50% of atoms held. In rev-vdW-DF2's tests of this slab with Cl, CO and an adatom, a finer k-mesh than the energies' moved an energy of adsorption by up to 0.03 eV (1.5%), a wider cell (where the site was the same) by 0.02 eV (0.8%), and more held layers by 0.02 eV (0.9%), where the percentages are of those energies' mean size. ", "method": "Plane-wave PAW DFT in our DFT code. rev-vdW-DF2 made the structures and vibrations, from starts that learned potentials proposed, and r²SCAN+rVV10, optB88-vdW and RPBE are single points on those structures. optB88-vdW is close kin to rev-vdW-DF2, so their agreement shows little, and RPBE has no dispersion, so it binds large fragments too weakly. A star marks what is adsorbed. Each fragment is alone in its cell on a clean face, where a film that grows is crowded and rough. Energies are electronic, with no zero-point energy unless they say so. The slab is Mo64, with its lowest 32 atoms held, in a cell of 1.12 nm² by 25 Å, with a dipole correction. Its k-mesh is 2×2 shifted for structures and 3×3 for energies, which are extrapolated from a Gaussian smearing of 0.2 eV. Each energy had a search for lower electronic states. rev-vdW-DF2's also tested for a magnet, and the other methods have spin only where it found one. Reactants and products are each at their lowest found, and apart, from runs that aren't among those timed here.", "search": "The learned potential PET-MAD began 18 scans and 40 guesses with the bonds half made, and refined the lowest, which it also tried at 24 other places. Another learned potential climbed from 32 copies of the lowest tops.", "known_errors": ["Against 9 binding energies of H, O and small molecules on Ru, Rh and Ir, derived from measurements, the mean absolute error was 0.33 eV (29% of the mean size) in rev-vdW-DF2, 0.49 (43%) in r²SCAN+rVV10, 0.33 (29%) in optB88-vdW and 0.29 (25%) in RPBE. In rev-vdW-DF2, all of them were too strong. RPBE's error is mostly that of NH₃ and two alkanes, which it binds too weakly or not at all. In rev-vdW-DF2, 7 differences between them of over 0.2 eV (0.61 on average) were 25% off, and 100% had the right sign. So rev-vdW-DF2 missed our pass mark (0.2 eV and 25%, with differences under 50% off and 85% right in sign). Trends between faces are barely tested. No measured case had a halogen, a precursor or a large ligand, or was on Mo or a compound.", "A random 162 steps were searched again on PET-MAD alone, about three times as hard and from another seed. In rev-vdW-DF2 its top was over 0.1 eV lower (about 14% of a typical barrier) in 24, and that much higher in 11. Only 10 of the lower ones were converged saddles that lead to the products, and those were at most 0.5 eV lower.", "As a test of the program alone, VASP made r²SCAN+rVV10 single points on the same structures for 1099 steps of smaller fragments without spin. Its barriers differed from our DFT code's by a mean 0.004 eV (0.6% of their mean size), and by at most 0.03."], "outcome": "Its barrier is unknown, which doesn't show that the step is slow. DFT converged no saddle on the lowest proposed path, and gave no sound estimate of its top.", "reaction_energy_eV": {"rev-vdW-DF2": -1.19, "r²SCAN+rVV10": -1.28, "optB88-vdW": -1.19, "RPBE": -0.93, "range": "0.35 eV, 31% of their mean size (0.09 eV without RPBE)", "signs": "agree"}, "run_times": ["a search for a fragment's poses with the learned potential PET-MAD (68 atoms): 126 s on 16 vCPUs (AMD EPYC).", "a search for a step's saddles with the learned potential PET-MAD (68 atoms): 721 s on 16 vCPUs (Intel Xeon).", "rev-vdW-DF2 search for a saddle and its ends in our DFT code, with the learned potential PET-MAD choosing the steps, 2 runs (68 atoms): 633 to 1,303 s each on 16 vCPUs (AMD EPYC).", "rev-vdW-DF2 relaxation of a slab in our DFT code (64 atoms): 29 s on 16 vCPUs (AMD EPYC).", "rev-vdW-DF2 single point on a slab in our DFT code, with a search for lower electronic states, 2 runs (64 atoms): 19 to 242 s each on 16 vCPUs (AMD EPYC).", "r²SCAN+rVV10 single point on a slab in our DFT code, with a search for lower electronic states (64 atoms): 123 s on 16 vCPUs (AMD EPYC).", "optB88-vdW single point on a slab in our DFT code, with a search for lower electronic states (64 atoms): 37 s on 16 vCPUs (AMD EPYC).", "RPBE single point on a slab in our DFT code, with a search for lower electronic states (64 atoms): 32 s on 16 vCPUs (AMD EPYC).", "searches for saddles and their ends with a learned potential, and not DFT (68 atoms): 35 s on one shared H100.", "rev-vdW-DF2 relaxation of a held top in our DFT code, with the learned potential PET-MAD choosing the steps (68 atoms): 139 s on 16 vCPUs (AMD EPYC)."]}